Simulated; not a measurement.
{"formula": "CuSiO3", "space_group": "Pmma", "property": "refractive index and optical absorption", "method": {"name": "r²SCAN+rVV10 by independent particles, moved to HSE06's gap, without excitons, local fields, phonons or spin–orbit coupling", "program": "dft", "known_error": "We have no test on magnets, and in our tests on 54 other crystals with direct gaps over 1.2 eV, it missed the refractive index measured below the gap by 3% on average."}, "notes": ["The onsets share the error of HSE06's gap. In our tests on nine magnetic oxides of copper, HSE06's gap was always wider than the measured one, by 1.4 eV on average.", "The remaining notes are on the crystal's structure and ground state.", "A non-collinear magnetic order, of which none was calculated, may be lower.", "Without a U, the gap in r²SCAN+rVV10 of a compound with moments on an open d shell can be several times too narrow.", "r²SCAN+rVV10 can choose the wrong magnetic order, or give one to a crystal that really has none."], "caution": "Some of these results are doubtful; see the notes after them.", "values": {"refractive_index_at_long_wavelengths": 1.72, "electronic_permittivity": 2.96, "refractive_index_at_589_nm": 1.74, "refractive_index_at_589_nm_by_polarisation": {"along a": 1.7, "along b": 1.81, "along c": 1.71}, "birefringence_at_long_wavelengths": 0.101, "birefringence_at_589_nm": 0.112, "abbe_number": 46, "onset_of_direct_absorption_at_1_per_μm_eV": 4.51, "onset_above_band_gap_eV": 0.19, "onset_of_direct_absorption_at_10_per_μm_eV": 4.71, "direct_absorption_at_589_nm_per_μm": 0, "efficiency_of_an_ideal_solar_cell_0.5_μm_thick_by_direct_absorption_percent": 0.0}, "structure": {"cell": {"a": 8.579, "b": 2.833, "c": 4.612}, "sites": [["Cu", "2a", 0, 0, 0], ["Si", "2f", 0.25, 0.5, 0.4125], ["O", "2e", 0.25, 0, 0.6014], ["O", "4j", 0.0938, 0.5, 0.2165]], "relaxed_in": "r²SCAN+rVV10", "starting_structure": "a calculated one from the Materials Project"}, "ground_state": {"method": "r²SCAN+rVV10", "program": "dft", "energy_above_hull_meV_per_atom": 56, "magnetic_order": "antiferromagnetic"}, "notes_on_the_results": {"notes": ["Every transition is moved up by 2.56 eV, which makes the least direct gap 4.33 eV, as in HSE06. That is also its band gap, to within 0.02 eV.", "The transition across r²SCAN+rVV10's least direct gap is forbidden or nearly so: its Kane energy 2|p|²/m is under 0.01 eV. No transition at that point up to 3.0 eV higher has a mean Kane energy of 1 eV.", "Some polarisation reaches 1 per μm at 4.50 eV, and at 4.90 eV all of them do, a spread of 0.40 eV. By axis, it is first reached at 4.58 eV along a, 4.50 eV along b and 4.90 eV along c.", "Up to 11 eV, the mean ε₂, smoothed, has 5 peaks, of which the lowest in energy and the most prominent are 1.1 at 4.8 eV, 0.83 at 6.3 eV, 2.0 at 7.8 eV and 2.2 at 10.6 eV.", "The shift exceeds the gap that it corrects, so the strength of the absorption near the edge is uncertain. Where that absorption is strong, the index is uncertain too, even at long wavelengths. In a magnet one shift for all transitions is crude, and those within an ion's own shell, which colour many such crystals, are missing. Its magnetic order, with its orbitals, has less symmetry than the given structure, and so adds to any difference between polarisations. Domains, or warmth, would average that part out. Local fields would lower the index and the absorption most for light polarised perpendicular to its layers. In our tests on four layered semiconductors, that index less the one within the layers was 0.2 to 0.6 too high, so a large birefringence may be half the real one, and a small one many times too small or of the wrong sign.", "The remaining notes are on the crystal's structure and ground state.", "An estimate puts this formula's other structure higher. It rests on a stored DFT result in the DFT code's r²SCAN, shifted by a fit to the scale of the DFT code's r²SCAN+rVV10. Only the shift depends on a structure that a learned potential relaxed."]}, "run_times": {"this_property": ["HSE06 single point with band energies (40 atoms, 3×3×3 k-mesh, bands at 2 k-points, spin-polarised): 3.3 min on 32 vCPUs (AMD EPYC).", "r²SCAN+rVV10 single point with independent-particle optics, 2 runs (40 atoms, 96 k-points, spin-polarised): 40 s (1 k-point for the optics, 54 empty bands) and 26 min (104 empty bands) on 16 vCPUs (AMD EPYC).", "Together these used 9.0 vCPU-hours."]}}